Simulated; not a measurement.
{"formula": "NaInSe2", "space_group": "R-3m", "property": "the gap and the moments in a hybrid functional", "method": {"name": "a hybrid functional, starting from the crystal as relaxed in r²SCAN", "program": "dft", "settings": {"hybrid": "B3LYP"}, "run_in": "B3LYP", "as_run": ["The DFT code calculated the crystal as relaxed in r²SCAN, with no atom moved, in B3LYP, which has 20% exact exchange at every range, with parameters fitted to molecules."], "in_general": "Bands and any moments are made self-consistent in the hybrid from the ground state's magnetic order, with atoms held and without spin–orbit coupling. The less a crystal screens, the more exact exchange it needs. In our tests against 125 nonmagnetic solids' measured gaps, HSE06 was mostly nearer where PBE0 gave under 5 eV, which averaged 0.5 too wide. PBE0 was nearer above. Beyond 6.5 eV both fell short. The DFT code gives the levels and the moments, and our own scripts find the band edges among them."}, "notes": ["The DFT code calculated the crystal as relaxed in r²SCAN, with no atom moved, in B3LYP, which has 20% exact exchange at every range, with parameters fitted to molecules."], "structure": {"cell": {"a": 3.997, "c": 20.88}, "sites": [["Na", "3a", 0, 0, 0], ["In", "3b", 0, 0, 0.5], ["Se", "6c", 0, 0, 0.2406]], "relaxed_in": "r²SCAN", "starting_structure": "a measured one from the Crystallography Open Database"}, "values": {"band_gap_by_B3LYP_in_eV": 2.15}, "notes_on_the_results": {"notes": ["Band gap (B3LYP): 2.15 eV, indirect, from a point near k = (0, 0.13, 1.04) to the zone-boundary point k = (0, 0.5, 1). The least direct gap is 2.37 eV, at Γ. r²SCAN's own gap is 1.49 eV, and its least direct gap is 1.74 eV. Here k is in the reciprocal axes of the conventional cell."]}, "run_times": {"this_calculation": ["B3LYP single point with band energies (4 atoms, 196 k-points, bands at 3 k-points): 43 s on 16 vCPUs (AMD EPYC)."]}}